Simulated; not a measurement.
{"formula": "WCo2Rh", "space_group": "Amm2", "property": "magnetic ground state among collinear orders", "method": {"name": "r²SCAN", "program": "dft", "known_error": "On metals of V to Ni other than oxides and halides in our tests, it told rightly whether a magnet has a net moment or is an antiferromagnet in 82 of 96, made strong magnets' net moments 14% too large on average, and gave moments to 13 of 22 that have no magnetic order. Its competing phases and elements may have used any of our builds. Put on one zero, their energies agreed within 0.13 meV per atom in nine of ten, but about one magnetic run in fifty ended in another state."}, "notes": ["The moments are spins alone, and a site's is that within a sphere whose radius is about 0.4 of its atom's shortest bond.", "A label such as W2 counts that element's sites, in the structure's order.", "The values with spin–orbit coupling rest on a further run, with no atom moved and the spins started along c. All the others leave it out.", "r²SCAN puts the magnetic metals Cr, Fe and Co too low in energy beside many of their compounds, so one that has been made can seem unstable, most of all where that element is among its competing phases.", "Plain r²SCAN's moments in the antiferromagnetic metals that we tested were about right where the measured ones are large, but 1 to 2 μB too high where those are about 2 μB or less. Plain r²SCAN also gives moments, small or large, to many metals that have no magnetic order."], "caution": "Some of these results are doubtful; see the notes after them.", "structure": {"cell": {"a": 4.219, "b": 5.251, "c": 9.073}, "sites": [["W", "2a", 0, 0, 0], ["W", "2b", 0.5, 0, 0.3419], ["Co", "2a", 0, 0, 0.5077], ["Co", "2b", 0.5, 0, 0.838], ["Co", "4d", 0, 0.2478, 0.7603], ["Rh", "4e", 0.5, 0.2453, 0.5928]], "relaxed_in": "r²SCAN", "starting_structure": "a calculated one from the Open Quantum Materials Database"}, "values": {"magnetic_order": "antiferromagnetic", "kind_of_order_is_decided_in_this_method": true, "net_moment_μB_per_formula_unit": 0.0, "site_moments_μB": {"W2": [0.08, -0.08], "Co1": [1.3, -1.3], "Co2": [1.31, -1.31], "Co3": [1.47, -1.47], "Rh": [0.14, -0.14]}, "with_spin_orbit": {"sizes_of_spin_moments_μB": {"Co": {"from": 1.31, "to": 1.46}}}, "without_it_on_the_same_k_points": {"sizes_of_spin_moments_μB": {"Co": {"from": 1.31, "to": 1.47}}}, "list_of_orders": [{"order": "the ground state's order (spins opposed in none of the Co2–Co3 pairs at 2.56 Å, all of the Co1–Co3 pairs at 2.60 Å and none at 2.64 Å)", "energy_meV_per_magnetic_atom": -23}, {"order": "spins opposed in none of the Co2–Co3 pairs at 2.56 Å, none of the Co1–Co3 pairs at 2.60 Å and all at 2.64 Å", "energy_meV_per_magnetic_atom": -12.0}, {"order": "parallel spins", "energy_meV_per_magnetic_atom": 0}]}, "ground_state": {"method": "r²SCAN", "program": "dft", "energy_above_hull_meV_per_atom": 90}, "notes_on_the_results": {"notes": ["By their coarse meshes of k-points, the list's energies can be several meV off.", "Spins are parallel out to 2.58 Å, and opposed in all of the Co1–Co3 pairs at 2.61 Å and in none at 2.64 Å.", "This is the lowest state found from 15 collinear starts. The list's distances and energies, per Co, are from rougher runs with fewer k-points, on the structure relaxed from parallel spins. With the two compared states relaxed and with the full k-points, this state lies 25 meV per Co below parallel spins. The list leaves out further states, from +2.5 up."]}}